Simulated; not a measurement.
{"formula": "Rb3Au3Sb2", "space_group": "R-3m", "property": "dielectric response", "method": {"name": "r²SCAN perturbation theory for the field, and r²SCAN+rVV10 finite displacements for the vibrations, at 0 K", "program": "dft", "known_error": "In our tests against measurements, in r²SCAN, electronic permittivities over 5, in transition metals' compounds, were typically 16% too high (12 crystals), and static ones under 20 in those compounds were 13% off (10, mostly measured at room temperature)."}, "notes": ["In our tests on crystals that have gaps under 1.5 eV and no Pb or Bi, the electronic permittivity was up to 40% off.", "The indices and the reflectance, at normal incidence, hold well below the gap and above the vibrations, and the polarisability is by Clausius and Mossotti's relation. A single permittivity is a mean over directions, and the single index and the reflectance follow from the mean electronic permittivity. The principal indices are listed lowest first, and the birefringence is their spread.", "Tensors have x along a and y in the plane of a and b, and a Born tensor is that of the atom at its site's listed position, with a row for each direction of the field. An element's sites are numbered in the structure's order.", "The listed frequencies are harmonic, at Γ and transverse, with each degenerate set given once. Stability away from Γ wasn't calculated.", "The values leave out spin–orbit coupling.", "The remaining notes are on the crystal's structure and ground state.", "The gap in r²SCAN+rVV10 is typically 20 to 30% too narrow, by our tests."], "caution": "Some of these results are doubtful; see the notes after them.", "values": {"static_permittivity": 13.5, "electronic_permittivity": 8.05, "ionic_permittivity": 5.49, "refractive_index": 2.84, "principal_refractive_indices": [2.652, 2.927, 2.927], "birefringence": 0.275, "reflectance_below_the_gap": 0.229, "electronic_polarisability_Å3_per_formula_unit": 43.2, "static_permittivity_tensor": [[12.3, 0, 0], [0, 12.3, 0], [0, 0, 16.0]], "electronic_permittivity_tensor": [[8.57, 0, 0], [0, 8.57, 0], [0, 0, 7.03]], "born_charges_e": [{"site": "Rb1", "mean": 1.38, "tensor": [[1.22, 0, 0], [0, 1.22, 0], [0, 0, 1.69]]}, {"site": "Rb2", "mean": 1.14, "tensor": [[1.17, 0, 0], [0, 1.17, 0], [0, 0, 1.09]]}, {"site": "Au", "mean": 0.13, "tensor": [[-0.74, 0, 0], [0, 0.75, 1.84], [0, 0.43, 0.39]]}, {"site": "Sb", "mean": -2.02, "tensor": [[-1.78, 0, 0], [0, -1.78, 0], [0, 0, -2.52]]}], "infrared_active_frequencies_cm-1": [30, 31, 38, 54, 61, 75, 86, 156, 188], "permittivity_that_each_adds": [0.57, 0.65, 1.75, 0.99, 0.15, 0.45, 0.35, 0.44, 0.14], "other_optical_frequencies_cm-1": [50, 70, 99, 121, 165], "highest_polar_longitudinal_frequency_cm-1": 195}, "structure": {"cell": {"a": 6.406, "c": 21.78}, "sites": [["Rb", "3a", 0, 0, 0], ["Rb", "6c", 0, 0, 0.4198], ["Au", "9d", 0.5, 0, 0.5], ["Sb", "6c", 0, 0, 0.255]], "relaxed_in": "r²SCAN+rVV10", "starting_structure": "a measured one from the Crystallography Open Database"}, "ground_state": {"method": "r²SCAN+rVV10", "program": "dft", "energy_above_hull_meV_per_atom": 0, "magnetic_order": "none"}, "notes_on_the_results": {"notes": ["The least direct gap is only 1.44 eV in r²SCAN+rVV10, whose gaps are usually too narrow, so the electronic permittivity and the figures that grow with it may be too large. In our tests r²SCAN's ε∞ was 7% above measurement in GaAs, but 29% in Cu₂O, whose band edge has d states.", "Of the 5.49 that the ions add to the mean permittivity, 1.75 comes from the vibration at 38 cm⁻¹ (kinetic energy 92% Rb), 0.99 from that at 54 cm⁻¹ (65% Rb and 33% Au) and 0.65 from that at 31 cm⁻¹ (79% Au and 19% Sb). The lowest vibration that adds 0.1 or more is at 30 cm⁻¹ (98% Au), and adds 0.57. The polar vibrations' mean frequency, weighted by what each adds and taken over inverse squares, is 42 cm⁻¹.", "The lowest optical vibration's kinetic energy is 98% Au, and the highest one's 50% Sb and 49% Au.", "The structure's symmetry forbids piezoelectricity."]}, "run_times": {"this_property": ["r²SCAN+rVV10 finite-difference Γ-point phonons with their ground state (8 atoms, 108 k-points): 31 s on 16 vCPUs (AMD EPYC).", "r²SCAN DFPT permittivity and Born charges with their ground state (8 atoms, 108 k-points, 256-point k-mesh for the density and further k-points of its own for the field's response): 46 s on 16 vCPUs (AMD EPYC).", "Together these used 21 vCPU-minutes."]}}